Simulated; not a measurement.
{"series": "Guests between the atoms in LiNbO3 (R3c)", "what_changes": "the guest", "about": "These values are gathered from the members' own records, and the series may have further members that aren't given here. A pair of members is compared in the methods that have both. The methods disagree on it if two put it in opposite orders, each by more than any stated margin, and it's otherwise too close to tell if one is within that margin. Signs are counted likewise. A percentage is null where the mean size is within the margin. Agreement between methods doesn't show that they're right.", "quantities": [{"quantity": "the donor level, at which it stops being positive, in eV below the conduction-band bottom", "methods_and_checks": ["Each member is one guest atom in a supercell at one k-point, corrected for the cell's size, and usually by a larger cell in r²SCAN, which in narrow gaps has four. With VASP its structures were searched for in PBEsol and relaxed in r²SCAN, with rVV10 where that is named. The hybrids HSE06 and DD-RSH-CAM, in our DFT code, start mainly from those and from each other's, and r²SCAN's levels are set against HSE06's band edges, so the three aren't independent. Spin–orbit coupling is left out. Where an element has several sites, members may be on different ones. A value that isn't settled is left out, and the members' own records have further doubts. On 104 measured levels r²SCAN was 14% of the gap off on average, which passed our mark. It missed on 3d metals on a site and in Ge. On 105 measured levels HSE06 was 13% of the gap off on average, which passed our mark. It missed on 3d metals on a site, on interstitials and in Ge. On 98 measured levels DD-RSH-CAM was 16% of the gap off on average, which passed our mark. It missed on 3d metals on a site, on interstitials, in Ge, on single acceptors, on interstitial hydrogen and on 3d metals. The tests of the method as it's run here weren't blind: the calculation, and our rules for which values count, were refined after results on those cases had been seen, though nothing was fitted to them. In earlier blind tests against measurement, all three passed our mark on hydrogen and missed it on single donors, and r²SCAN passed it on 3d metals and missed it on single acceptors. A level in the gap is never negative, so the tally of signs says nothing here."], "members": [{"member": "H", "note": "It rests on a trapped carrier's orbital in r²SCAN.", "r²SCAN": 0.71, "HSE06": 0.62, "DD-RSH-CAM": 1.05}, {"member": "B", "note": "It is (+1/−1) in r²SCAN. It isn't settled in HSE06 and DD-RSH-CAM.", "r²SCAN": 0.09}, {"member": "C", "note": "It is (+2/0) in r²SCAN. It is (+4/0) in HSE06. It is (+4/−1) in DD-RSH-CAM. It was also given starting structures that our other runs suggested, which other members may have lacked. At a charge of −4 it has taken one O's site in r²SCAN, so the atom without a site is the host's.", "r²SCAN": 1.08, "HSE06": 1.06, "DD-RSH-CAM": 1.32}, {"member": "N", "note": "It is (+2/0) in each method. It was also given starting structures that our other runs suggested, which other members may have lacked. At a charge of −3 it has taken one O's site in r²SCAN, so the atom without a site is the host's.", "r²SCAN": 2.49, "HSE06": 2.44, "DD-RSH-CAM": 2.71}, {"member": "F", "note": "It is (+1/−1) in each method. At a charge of +7, +6, +4, +3, +2 and +1 it has taken one O's site in r²SCAN, so the atom without a site is the host's.", "r²SCAN": 2.57, "HSE06": 2.51, "DD-RSH-CAM": 2.82}, {"member": "Na", "note": "None is counted, though there may be one, in r²SCAN. It isn't settled in HSE06 and DD-RSH-CAM. At a charge of +1 and 0 it has taken one Li's site in r²SCAN, so the atom without a site is the host's."}, {"member": "Al", "note": "None is counted, though there may be one, in r²SCAN. It isn't settled in HSE06 and DD-RSH-CAM. At a charge of +3 and +2 it has taken one Li's site in r²SCAN, so the atom without a site is the host's."}, {"member": "Si", "note": "None is counted, though there may be one, in r²SCAN. It isn't settled in HSE06 and DD-RSH-CAM. At a charge of +4 it has taken one Li's site in r²SCAN, so the atom without a site is the host's."}, {"member": "Cl", "note": "It is (+1/−1) in each method. At a charge of +5 it has taken one Li's site in r²SCAN, so the atom without a site is the host's.", "r²SCAN": 2.25, "HSE06": 2.22, "DD-RSH-CAM": 2.55}, {"member": "Ar", "note": "It is (+2/0) in each method. At a charge of +4, +3 and +2 it has taken one O's site in r²SCAN, so the atom without a site is the host's. At a charge of 0 and −1 it has taken one Li's site in r²SCAN, so the atom without a site is the host's. Its charges are probably the host's.", "r²SCAN": 3.15, "HSE06": 3.14, "DD-RSH-CAM": 3.47}, {"member": "K", "note": "It isn't settled in r²SCAN. At a charge of +1 and 0 it has taken one Li's site in r²SCAN, so the atom without a site is the host's.", "HSE06": 0.76, "DD-RSH-CAM": 1.08}, {"member": "Mn", "note": "It is (+2/0) in DD-RSH-CAM. It is probably shallower than is given in r²SCAN. A spread carrier makes it less sure in HSE06 and DD-RSH-CAM. It has no larger supercell. At a charge of +7, +6, +5, +4, +2, +1 and 0 it has taken one Li's site in r²SCAN, so the atom without a site is the host's.", "r²SCAN": 0.29, "HSE06": 0.44, "DD-RSH-CAM": 0.98}, {"member": "Fe", "note": "It is (+1/−2) in r²SCAN. A spread carrier makes it less sure in HSE06. It isn't settled in DD-RSH-CAM. At a charge of +5, +3, +2 and +1 it has taken one Li's site in r²SCAN, so the atom without a site is the host's.", "r²SCAN": 0.3, "HSE06": 0.41}, {"member": "Co", "note": "It is (+2/−1) in DD-RSH-CAM. A spread carrier makes it less sure in HSE06 and DD-RSH-CAM. At a charge of +7 and +2 it has taken one Li's site in r²SCAN, so the atom without a site is the host's.", "r²SCAN": 0.25, "HSE06": 0.4, "DD-RSH-CAM": 0.72}, {"member": "Ni", "note": "It is (+2/0) in r²SCAN and HSE06. It isn't settled in DD-RSH-CAM. It was also given starting structures that our other runs suggested, which other members may have lacked. At a charge of +3 and +2 it has taken one Li's site in r²SCAN, so the atom without a site is the host's.", "r²SCAN": 0.75, "HSE06": 0.46}, {"member": "Cu", "note": "It rests on a trapped carrier's orbital in r²SCAN. At a charge of +4, +3, +2, +1 and 0 it has taken one Li's site in r²SCAN, so the atom without a site is the host's.", "r²SCAN": 0.58, "HSE06": 0.63, "DD-RSH-CAM": 0.94}, {"member": "As", "note": "It is (+3/−1) in r²SCAN and HSE06. It is (+2/−1) in DD-RSH-CAM. It was also given starting structures that our other runs suggested, which other members may have lacked. At a charge of +5 and +3 it has taken one Li's site in r²SCAN, so the atom without a site is the host's.", "r²SCAN": 0.87, "HSE06": 0.83, "DD-RSH-CAM": 1.13}, {"member": "Mo", "note": "It is (+2/0) in r²SCAN and HSE06. At a charge of +6, +5, +4, +3, +2 and 0 it has taken one Li's site in r²SCAN, so the atom without a site is the host's.", "r²SCAN": 1.12, "HSE06": 0.96, "DD-RSH-CAM": 1.03}, {"member": "Ru", "note": "It is (+2/0) in r²SCAN. At a charge of +6, +5, +4, +3 and +2 it has taken one Li's site in r²SCAN, so the atom without a site is the host's.", "r²SCAN": 0.77, "HSE06": 0.51, "DD-RSH-CAM": 0.51}, {"member": "Pd", "note": "It is (+2/0) in r²SCAN. At a charge of +6, +5, +4, +3 and +2 it has taken one Li's site in r²SCAN, so the atom without a site is the host's.", "r²SCAN": 1.62, "HSE06": 1.46, "DD-RSH-CAM": 1.42}, {"member": "Ag", "note": "It isn't settled in r²SCAN. At a charge of +5, +4, +3, +2, +1 and 0 it has taken one Li's site in r²SCAN, so the atom without a site is the host's.", "HSE06": 0.65, "DD-RSH-CAM": 0.96}, {"member": "Ta", "note": "None is counted, though there may be one, in r²SCAN. It isn't settled in HSE06 and DD-RSH-CAM. It was also given starting structures that our other runs suggested, which other members may have lacked. At a charge of +5 it has taken one Li's site in r²SCAN, so the atom without a site is the host's. At a charge of +3 it has taken one Nb's site in r²SCAN, so the atom without a site is the host's."}, {"member": "W", "note": "It is (+2/0) in r²SCAN and HSE06. At a charge of +6, +5, +2 and 0 it has taken one Li's site in r²SCAN, so the atom without a site is the host's.", "r²SCAN": 1.11, "HSE06": 1.01, "DD-RSH-CAM": 1.22}, {"member": "Pt", "note": "It is (+2/0) in each method. At a charge of +6, +5, +4 and +2 it has taken one Li's site in r²SCAN, so the atom without a site is the host's.", "r²SCAN": 1.75, "HSE06": 1.64, "DD-RSH-CAM": 1.97}, {"member": "Au", "note": "None is counted, though there may be one, in r²SCAN. It isn't settled in HSE06 and DD-RSH-CAM. At a charge of +5 and +3 it has taken one Li's site in r²SCAN, so the atom without a site is the host's."}], "agreement": {"margin": 0.05, "all methods": {"on_each_member's_sign": {"agree": 19, "disagree": 0}, "on_each_pair's_order": {"agree": 141, "disagree": 6, "too_close_to_tell": 20}}, "r²SCAN against HSE06": {"on_each_member's_sign": {"agree": 17, "disagree": 0}, "on_each_pair's_order": {"agree": 122, "disagree": 3, "too_close_to_tell": 11}, "mean_difference": 0.0541, "mean_absolute_difference_as_percent_of_the_mean_size": 8.9, "mean_absolute_difference_in_changes_between_members_as_percent_of_their_mean_size": 15.0}, "DD-RSH-CAM against HSE06": {"on_each_member's_sign": {"agree": 17, "disagree": 0}, "on_each_pair's_order": {"agree": 120, "disagree": 3, "too_close_to_tell": 13}, "mean_difference": 0.271, "mean_absolute_difference_as_percent_of_the_mean_size": 22.0, "mean_absolute_difference_in_changes_between_members_as_percent_of_their_mean_size": 16.3}}}, {"quantity": "the acceptor level, at which it turns negative, in eV above the valence-band top", "methods_and_checks": ["Each member is one guest atom in a supercell at one k-point, corrected for the cell's size, and usually by a larger cell in r²SCAN, which in narrow gaps has four. With VASP its structures were searched for in PBEsol and relaxed in r²SCAN, with rVV10 where that is named. The hybrids HSE06 and DD-RSH-CAM, in our DFT code, start mainly from those and from each other's, and r²SCAN's levels are set against HSE06's band edges, so the three aren't independent. Spin–orbit coupling is left out. Where an element has several sites, members may be on different ones. A value that isn't settled is left out, and the members' own records have further doubts. On 104 measured levels r²SCAN was 14% of the gap off on average, which passed our mark. It missed on 3d metals on a site and in Ge. On 105 measured levels HSE06 was 13% of the gap off on average, which passed our mark. It missed on 3d metals on a site, on interstitials and in Ge. On 98 measured levels DD-RSH-CAM was 16% of the gap off on average, which passed our mark. It missed on 3d metals on a site, on interstitials, in Ge, on single acceptors, on interstitial hydrogen and on 3d metals. The tests of the method as it's run here weren't blind: the calculation, and our rules for which values count, were refined after results on those cases had been seen, though nothing was fitted to them. In earlier blind tests against measurement, all three passed our mark on hydrogen and missed it on single donors, and r²SCAN passed it on 3d metals and missed it on single acceptors. A level in the gap is never negative, so the tally of signs says nothing here."], "members": [{"member": "H", "note": "It isn't settled in r²SCAN.", "HSE06": 4.79, "DD-RSH-CAM": 5.75}, {"member": "B", "note": "It is (+1/−1) in r²SCAN. It isn't settled in HSE06 and DD-RSH-CAM.", "r²SCAN": 4.94}, {"member": "C", "note": "It is (0/−2) in r²SCAN. It is (+4/−1) in DD-RSH-CAM. It was also given starting structures that our other runs suggested, which other members may have lacked. At a charge of −4 it has taken one O's site in r²SCAN, so the atom without a site is the host's.", "r²SCAN": 4.07, "HSE06": 4.18, "DD-RSH-CAM": 4.87}, {"member": "N", "note": "It was also given starting structures that our other runs suggested, which other members may have lacked. At a charge of −3 it has taken one O's site in r²SCAN, so the atom without a site is the host's.", "r²SCAN": 3.21, "HSE06": 3.34, "DD-RSH-CAM": 4.17}, {"member": "F", "note": "It is (+1/−1) in each method. At a charge of +7, +6, +4, +3, +2 and +1 it has taken one O's site in r²SCAN, so the atom without a site is the host's.", "r²SCAN": 2.46, "HSE06": 2.62, "DD-RSH-CAM": 3.37}, {"member": "Na", "note": "None is counted, though there may be one, in r²SCAN. It isn't settled in HSE06 and DD-RSH-CAM. At a charge of +1 and 0 it has taken one Li's site in r²SCAN, so the atom without a site is the host's."}, {"member": "Mg", "note": "None is counted, though there may be one, in each method. At a charge of +2 and +1 it has taken one Li's site in r²SCAN, so the atom without a site is the host's."}, {"member": "Al", "note": "None is counted, though there may be one, in each method. At a charge of +3 and +2 it has taken one Li's site in r²SCAN, so the atom without a site is the host's."}, {"member": "Si", "note": "None is counted, though there may be one, in r²SCAN. It isn't settled in HSE06 and DD-RSH-CAM. At a charge of +4 it has taken one Li's site in r²SCAN, so the atom without a site is the host's."}, {"member": "Cl", "note": "It is (+1/−1) in each method. At a charge of +5 it has taken one Li's site in r²SCAN, so the atom without a site is the host's.", "r²SCAN": 2.78, "HSE06": 2.91, "DD-RSH-CAM": 3.64}, {"member": "Ar", "note": "None is counted, though there may be one, in each method. At a charge of +4, +3 and +2 it has taken one O's site in r²SCAN, so the atom without a site is the host's. At a charge of 0 and −1 it has taken one Li's site in r²SCAN, so the atom without a site is the host's. Its charges are probably the host's."}, {"member": "K", "note": "None is counted, though there may be one, in each method. At a charge of +1 and 0 it has taken one Li's site in r²SCAN, so the atom without a site is the host's."}, {"member": "Mn", "note": "None was found in HSE06. None is counted, though there may be one, in r²SCAN and DD-RSH-CAM. It has no larger supercell. At a charge of +7, +6, +5, +4, +2, +1 and 0 it has taken one Li's site in r²SCAN, so the atom without a site is the host's."}, {"member": "Fe", "note": "It is (+1/−2) in r²SCAN. It isn't settled in HSE06 and DD-RSH-CAM. At a charge of +5, +3, +2 and +1 it has taken one Li's site in r²SCAN, so the atom without a site is the host's.", "r²SCAN": 4.73}, {"member": "Co", "note": "It is (+2/−1) in DD-RSH-CAM. A spread carrier makes it less sure in DD-RSH-CAM. It isn't settled in HSE06. At a charge of +7 and +2 it has taken one Li's site in r²SCAN, so the atom without a site is the host's.", "r²SCAN": 4.82, "DD-RSH-CAM": 5.48}, {"member": "Ni", "note": "None is counted, though there may be one, in r²SCAN. It isn't settled in HSE06 and DD-RSH-CAM. It was also given starting structures that our other runs suggested, which other members may have lacked. At a charge of +3 and +2 it has taken one Li's site in r²SCAN, so the atom without a site is the host's."}, {"member": "Cu", "note": "None is counted, though there may be one, in each method. At a charge of +4, +3, +2, +1 and 0 it has taken one Li's site in r²SCAN, so the atom without a site is the host's."}, {"member": "Zn", "note": "None is counted, though there may be one, in each method. At a charge of +2 and +1 it has taken one Li's site in r²SCAN, so the atom without a site is the host's."}, {"member": "As", "note": "It is (+3/−1) in r²SCAN and HSE06. It is (+2/−1) in DD-RSH-CAM. It was also given starting structures that our other runs suggested, which other members may have lacked. At a charge of +5 and +3 it has taken one Li's site in r²SCAN, so the atom without a site is the host's.", "r²SCAN": 4.16, "HSE06": 4.3, "DD-RSH-CAM": 5.07}, {"member": "Mo", "note": "None is counted, though there may be one, in each method. At a charge of +6, +5, +4, +3, +2 and 0 it has taken one Li's site in r²SCAN, so the atom without a site is the host's."}, {"member": "Ru", "note": "None is counted, though there may be one, in each method. At a charge of +6, +5, +4, +3 and +2 it has taken one Li's site in r²SCAN, so the atom without a site is the host's."}, {"member": "Pd", "note": "None is counted, though there may be one, in r²SCAN. It isn't settled in HSE06 and DD-RSH-CAM. At a charge of +6, +5, +4, +3 and +2 it has taken one Li's site in r²SCAN, so the atom without a site is the host's."}, {"member": "Ag", "note": "None is counted, though there may be one, in r²SCAN. It isn't settled in HSE06. At a charge of +5, +4, +3, +2, +1 and 0 it has taken one Li's site in r²SCAN, so the atom without a site is the host's.", "DD-RSH-CAM": 5.68}, {"member": "Ta", "note": "None is counted, though there may be one, in r²SCAN. It isn't settled in HSE06 and DD-RSH-CAM. It was also given starting structures that our other runs suggested, which other members may have lacked. At a charge of +5 it has taken one Li's site in r²SCAN, so the atom without a site is the host's. At a charge of +3 it has taken one Nb's site in r²SCAN, so the atom without a site is the host's."}, {"member": "W", "note": "None is counted, though there may be one, in each method. At a charge of +6, +5, +2 and 0 it has taken one Li's site in r²SCAN, so the atom without a site is the host's."}, {"member": "Pt", "note": "It is (0/−2) in each method. At a charge of +6, +5, +4 and +2 it has taken one Li's site in r²SCAN, so the atom without a site is the host's.", "r²SCAN": 4.3, "HSE06": 4.43, "DD-RSH-CAM": 5.17}, {"member": "Au", "note": "None is counted, though there may be one, in r²SCAN. It isn't settled in HSE06 and DD-RSH-CAM. At a charge of +5 and +3 it has taken one Li's site in r²SCAN, so the atom without a site is the host's."}], "agreement": {"margin": 0.05, "all methods": {"on_each_member's_sign": {"agree": 8, "disagree": 0}, "on_each_pair's_order": {"agree": 27, "disagree": 0}}, "r²SCAN against DD-RSH-CAM": {"on_each_member's_sign": {"agree": 7, "disagree": 0}, "on_each_pair's_order": {"agree": 21, "disagree": 0}, "mean_difference": -0.853, "mean_absolute_difference_as_percent_of_the_mean_size": 18.8, "mean_absolute_difference_in_changes_between_members_as_percent_of_their_mean_size": 11.4}, "HSE06 against DD-RSH-CAM": {"on_each_member's_sign": {"agree": 7, "disagree": 0}, "on_each_pair's_order": {"agree": 21, "disagree": 0}, "mean_difference": -0.781, "mean_absolute_difference_as_percent_of_the_mean_size": 17.1, "mean_absolute_difference_in_changes_between_members_as_percent_of_their_mean_size": 9.4}}}, {"quantity": "formation energy from the elements at 0 K, with the Fermi level in mid-gap, in eV", "methods_and_checks": ["The guest comes from its element at 0 K, and any atom that it replaces returns to its own, so no compound limits their chemical potentials. The Fermi level is in the middle of HSE06's gap, and each method has its own lowest charge there. The elements have r²SCAN's structures and magnetic orders in each method, but for weak moments and moves worth under 0.05 eV, and any change that r²SCAN found in a larger supercell is added in each. Unless it's noted otherwise, the r²SCAN and rev-vdW-DF2 values are VASP's, shifted by our DFT code's difference from it on single points in r²SCAN. The HSE06 value comes from the same code and supercells as its levels, with no dispersion forces. The rev-vdW-DF2 value comes from single points in VASP on r²SCAN's structures and spins, at each charge within 0.5 eV of the lowest in r²SCAN. HSE06's and rev-vdW-DF2's formation energies haven't been checked against measurements."], "members": [{"member": "H", "r²SCAN": -0.82, "HSE06": -0.9, "rev-vdW-DF2": -0.72}, {"member": "B", "r²SCAN": -3.63, "HSE06": -3.73, "rev-vdW-DF2": -3.3}, {"member": "C", "note": "The shift of VASP's values is 0.23 eV downwards. It was also given starting structures that our other runs suggested, which other members may have lacked. At a charge of −4 it has taken one O's site in r²SCAN, so the atom without a site is the host's.", "r²SCAN": -0.67, "HSE06": -0.94, "rev-vdW-DF2": -0.55}, {"member": "F", "note": "At a charge of +7, +6, +4, +3, +2 and +1 it has taken one O's site in r²SCAN, so the atom without a site is the host's.", "r²SCAN": -0.35, "rev-vdW-DF2": -0.41}, {"member": "Na", "note": "At a charge of +1 and 0 it has taken one Li's site in r²SCAN, so the atom without a site is the host's.", "r²SCAN": -1.71, "HSE06": -1.54, "rev-vdW-DF2": -1.45}, {"member": "Mg", "note": "At a charge of +2 and +1 it has taken one Li's site in r²SCAN, so the atom without a site is the host's.", "r²SCAN": -4.41, "HSE06": -4.23, "rev-vdW-DF2": -4.11}, {"member": "Al", "note": "At a charge of +3 and +2 it has taken one Li's site in r²SCAN, so the atom without a site is the host's.", "r²SCAN": -5.74, "HSE06": -5.57, "rev-vdW-DF2": -5.31}, {"member": "Si", "note": "At a charge of +4 it has taken one Li's site in r²SCAN, so the atom without a site is the host's.", "r²SCAN": -5.04, "HSE06": -4.96, "rev-vdW-DF2": -4.62}, {"member": "P", "r²SCAN": -3.07, "rev-vdW-DF2": -2.4}, {"member": "Cl", "note": "At a charge of +5 it has taken one Li's site in r²SCAN, so the atom without a site is the host's.", "r²SCAN": 3.68, "HSE06": 3.84, "rev-vdW-DF2": 3.31}, {"member": "Ar", "note": "The shift of VASP's values is 0.25 eV downwards. At a charge of +4, +3 and +2 it has taken one O's site in r²SCAN, so the atom without a site is the host's. At a charge of 0 and −1 it has taken one Li's site in r²SCAN, so the atom without a site is the host's. Its charges are probably the host's.", "r²SCAN": 4.67, "HSE06": 4.8, "rev-vdW-DF2": 4.38}, {"member": "K", "note": "The shift of VASP's values is 0.23 eV downwards. At a charge of +1 and 0 it has taken one Li's site in r²SCAN, so the atom without a site is the host's.", "r²SCAN": -0.42, "HSE06": -0.2, "rev-vdW-DF2": -0.4}, {"member": "Ti", "note": "HSE06's value rests on elemental Ti, and a hybrid is poorly suited to a metal with partly filled d bands. At a charge of +4 and +3 it has taken one Li's site in r²SCAN, so the atom without a site is the host's.", "r²SCAN": -6.9, "HSE06": -6.81, "rev-vdW-DF2": -6.33}, {"member": "Cr", "note": "At a charge of +6, +5, +4 and +3 it has taken one Li's site in r²SCAN, so the atom without a site is the host's.", "r²SCAN": -3.75, "rev-vdW-DF2": -2.79}, {"member": "Mn", "note": "The charge in mid-gap is +4 in r²SCAN, +2 in HSE06, +4 in rev-vdW-DF2. HSE06's value rests on elemental Mn, and a hybrid is poorly suited to a magnetic metal. It has no larger supercell. At a charge of +7, +6, +5, +4, +2, +1 and 0 it has taken one Li's site in r²SCAN, so the atom without a site is the host's.", "r²SCAN": -3.12, "HSE06": -2.98, "rev-vdW-DF2": -2.37}, {"member": "Fe", "note": "At a charge of +5, +3, +2 and +1 it has taken one Li's site in r²SCAN, so the atom without a site is the host's.", "r²SCAN": -1.73, "rev-vdW-DF2": -0.8}, {"member": "Co", "note": "The charge in mid-gap is +3 in r²SCAN, +2 in HSE06, +3 in rev-vdW-DF2. HSE06's value rests on elemental Co, and a hybrid is poorly suited to a magnetic metal. At a charge of +7 and +2 it has taken one Li's site in r²SCAN, so the atom without a site is the host's.", "r²SCAN": -0.67, "HSE06": -1.63, "rev-vdW-DF2": -0.17}, {"member": "Ni", "note": "It was also given starting structures that our other runs suggested, which other members may have lacked. At a charge of +3 and +2 it has taken one Li's site in r²SCAN, so the atom without a site is the host's.", "r²SCAN": -0.7, "rev-vdW-DF2": 0.31}, {"member": "Cu", "note": "At a charge of +4, +3, +2, +1 and 0 it has taken one Li's site in r²SCAN, so the atom without a site is the host's.", "r²SCAN": 0.63, "HSE06": 0.46, "rev-vdW-DF2": 1.04}, {"member": "Zn", "note": "At a charge of +2 and +1 it has taken one Li's site in r²SCAN, so the atom without a site is the host's.", "r²SCAN": -1.5, "HSE06": -1.43, "rev-vdW-DF2": -1.15}, {"member": "As", "note": "It was also given starting structures that our other runs suggested, which other members may have lacked. At a charge of +5 and +3 it has taken one Li's site in r²SCAN, so the atom without a site is the host's.", "r²SCAN": -0.57, "HSE06": -0.6, "rev-vdW-DF2": -0.16}, {"member": "Mo", "note": "HSE06's value rests on elemental Mo, and a hybrid is poorly suited to a metal with partly filled d bands. At a charge of +6, +5, +4, +3, +2 and 0 it has taken one Li's site in r²SCAN, so the atom without a site is the host's.", "r²SCAN": -2.92, "HSE06": -2.57, "rev-vdW-DF2": -2.48}, {"member": "Ru", "note": "HSE06's value rests on elemental Ru, and a hybrid is poorly suited to a metal with partly filled d bands. At a charge of +6, +5, +4, +3 and +2 it has taken one Li's site in r²SCAN, so the atom without a site is the host's.", "r²SCAN": 0.14, "HSE06": 0.01, "rev-vdW-DF2": 0.76}, {"member": "Pd", "note": "The charge in mid-gap is +3 in r²SCAN, +4 in rev-vdW-DF2. At a charge of +6, +5, +4, +3 and +2 it has taken one Li's site in r²SCAN, so the atom without a site is the host's.", "r²SCAN": 1.82, "rev-vdW-DF2": 2.08}, {"member": "Ag", "note": "At a charge of +5, +4, +3, +2, +1 and 0 it has taken one Li's site in r²SCAN, so the atom without a site is the host's.", "r²SCAN": 1.78, "rev-vdW-DF2": 1.9}, {"member": "Ta", "note": "HSE06's value rests on elemental Ta, and a hybrid is poorly suited to a metal with partly filled d bands. The shift of VASP's values is 0.24 eV downwards. It was also given starting structures that our other runs suggested, which other members may have lacked. At a charge of +5 it has taken one Li's site in r²SCAN, so the atom without a site is the host's. At a charge of +3 it has taken one Nb's site in r²SCAN, so the atom without a site is the host's.", "r²SCAN": -6.75, "HSE06": -6.61, "rev-vdW-DF2": -6.07}, {"member": "W", "note": "HSE06's value rests on elemental W, and a hybrid is poorly suited to a metal with partly filled d bands. The shift of VASP's values is 0.52 eV downwards. At a charge of +6, +5, +2 and 0 it has taken one Li's site in r²SCAN, so the atom without a site is the host's.", "r²SCAN": -3.93, "HSE06": -3.57, "rev-vdW-DF2": -3.43}, {"member": "Pt", "note": "HSE06's value rests on elemental Pt, and a hybrid is poorly suited to a metal with partly filled d bands. At a charge of +6, +5, +4 and +2 it has taken one Li's site in r²SCAN, so the atom without a site is the host's.", "r²SCAN": 1.48, "HSE06": 1.48, "rev-vdW-DF2": 1.78}, {"member": "Au", "note": "At a charge of +5 and +3 it has taken one Li's site in r²SCAN, so the atom without a site is the host's.", "r²SCAN": 3.33, "rev-vdW-DF2": 3.31}], "agreement": {"margin": 0.1, "all methods": {"on_each_member's_sign": {"agree": 27, "disagree": 1, "too_close_to_tell": 1}, "on_each_pair's_order": {"agree": 379, "disagree": 14, "too_close_to_tell": 13}}, "rev-vdW-DF2 against r²SCAN": {"on_each_member's_sign": {"agree": 28, "disagree": 1}, "on_each_pair's_order": {"agree": 384, "disagree": 10, "too_close_to_tell": 12}, "mean_difference": 0.37, "mean_absolute_difference_as_percent_of_the_mean_size": 16.1, "mean_absolute_difference_in_changes_between_members_as_percent_of_their_mean_size": 11.2}, "HSE06 against r²SCAN": {"on_each_member's_sign": {"agree": 20, "disagree": 0, "too_close_to_tell": 1}, "on_each_pair's_order": {"agree": 202, "disagree": 3, "too_close_to_tell": 5}, "mean_difference": 0.0248, "mean_absolute_difference_as_percent_of_the_mean_size": 6.7, "mean_absolute_difference_in_changes_between_members_as_percent_of_their_mean_size": 7.5}}}, {"quantity": "its charge with the Fermi level in mid-gap", "methods_and_checks": ["Each member is one guest atom in a supercell at one k-point, corrected for the cell's size, and usually by a larger cell in r²SCAN, which in narrow gaps has four. With VASP its structures were searched for in PBEsol and relaxed in r²SCAN, with rVV10 where that is named. The hybrids HSE06 and DD-RSH-CAM, in our DFT code, start mainly from those and from each other's, and r²SCAN's levels are set against HSE06's band edges, so the three aren't independent. Spin–orbit coupling is left out. Where an element has several sites, members may be on different ones. A value that isn't settled is left out, and the members' own records have further doubts. On 104 measured levels r²SCAN was 14% of the gap off on average, which passed our mark. It missed on 3d metals on a site and in Ge. On 105 measured levels HSE06 was 13% of the gap off on average, which passed our mark. It missed on 3d metals on a site, on interstitials and in Ge. On 98 measured levels DD-RSH-CAM was 16% of the gap off on average, which passed our mark. It missed on 3d metals on a site, on interstitials, in Ge, on single acceptors, on interstitial hydrogen and on 3d metals. The tests of the method as it's run here weren't blind: the calculation, and our rules for which values count, were refined after results on those cases had been seen, though nothing was fitted to them. In earlier blind tests against measurement, all three passed our mark on hydrogen and missed it on single donors, and r²SCAN passed it on 3d metals and missed it on single acceptors. In the tallies, a charge of 0 or two equal charges count as too close to tell."], "members": [{"member": "H", "r²SCAN": 1.0, "HSE06": 1.0, "DD-RSH-CAM": 1.0}, {"member": "B", "r²SCAN": 3.0, "HSE06": 3.0, "DD-RSH-CAM": 3.0}, {"member": "C", "note": "It was also given starting structures that our other runs suggested, which other members may have lacked. At a charge of −4 it has taken one O's site in r²SCAN, so the atom without a site is the host's.", "r²SCAN": 4.0, "HSE06": 4.0, "DD-RSH-CAM": 4.0}, {"member": "F", "note": "At a charge of +7, +6, +4, +3, +2 and +1 it has taken one O's site in r²SCAN, so the atom without a site is the host's.", "r²SCAN": -1.0}, {"member": "Na", "note": "At a charge of +1 and 0 it has taken one Li's site in r²SCAN, so the atom without a site is the host's.", "r²SCAN": 1.0, "HSE06": 1.0, "DD-RSH-CAM": 1.0}, {"member": "Mg", "note": "At a charge of +2 and +1 it has taken one Li's site in r²SCAN, so the atom without a site is the host's.", "r²SCAN": 2.0, "HSE06": 2.0, "DD-RSH-CAM": 2.0}, {"member": "Al", "note": "At a charge of +3 and +2 it has taken one Li's site in r²SCAN, so the atom without a site is the host's.", "r²SCAN": 3.0, "HSE06": 3.0, "DD-RSH-CAM": 3.0}, {"member": "Si", "note": "At a charge of +4 it has taken one Li's site in r²SCAN, so the atom without a site is the host's.", "r²SCAN": 4.0, "HSE06": 4.0, "DD-RSH-CAM": 4.0}, {"member": "P", "r²SCAN": 5.0, "DD-RSH-CAM": 5.0}, {"member": "Cl", "note": "At a charge of +5 it has taken one Li's site in r²SCAN, so the atom without a site is the host's.", "r²SCAN": 1.0, "HSE06": 1.0, "DD-RSH-CAM": 1.0}, {"member": "Ar", "note": "At a charge of +4, +3 and +2 it has taken one O's site in r²SCAN, so the atom without a site is the host's. At a charge of 0 and −1 it has taken one Li's site in r²SCAN, so the atom without a site is the host's. Its charges are probably the host's.", "r²SCAN": 0.0, "HSE06": 0.0, "DD-RSH-CAM": 0.0}, {"member": "K", "note": "At a charge of +1 and 0 it has taken one Li's site in r²SCAN, so the atom without a site is the host's.", "r²SCAN": 1.0, "HSE06": 1.0, "DD-RSH-CAM": 1.0}, {"member": "Ti", "note": "At a charge of +4 and +3 it has taken one Li's site in r²SCAN, so the atom without a site is the host's.", "r²SCAN": 4.0, "HSE06": 4.0, "DD-RSH-CAM": 4.0}, {"member": "Cr", "note": "At a charge of +6, +5, +4 and +3 it has taken one Li's site in r²SCAN, so the atom without a site is the host's.", "r²SCAN": 3.0}, {"member": "Mn", "note": "It has no larger supercell. At a charge of +7, +6, +5, +4, +2, +1 and 0 it has taken one Li's site in r²SCAN, so the atom without a site is the host's.", "r²SCAN": 4.0, "HSE06": 2.0, "DD-RSH-CAM": 2.0}, {"member": "Fe", "note": "At a charge of +5, +3, +2 and +1 it has taken one Li's site in r²SCAN, so the atom without a site is the host's.", "r²SCAN": 3.0}, {"member": "Co", "note": "At a charge of +7 and +2 it has taken one Li's site in r²SCAN, so the atom without a site is the host's.", "r²SCAN": 3.0, "HSE06": 2.0, "DD-RSH-CAM": 2.0}, {"member": "Ni", "note": "It was also given starting structures that our other runs suggested, which other members may have lacked. At a charge of +3 and +2 it has taken one Li's site in r²SCAN, so the atom without a site is the host's.", "r²SCAN": 2.0}, {"member": "Cu", "note": "At a charge of +4, +3, +2, +1 and 0 it has taken one Li's site in r²SCAN, so the atom without a site is the host's.", "r²SCAN": 2.0, "HSE06": 2.0, "DD-RSH-CAM": 2.0}, {"member": "Zn", "note": "At a charge of +2 and +1 it has taken one Li's site in r²SCAN, so the atom without a site is the host's.", "r²SCAN": 2.0, "HSE06": 2.0, "DD-RSH-CAM": 2.0}, {"member": "As", "note": "It was also given starting structures that our other runs suggested, which other members may have lacked. At a charge of +5 and +3 it has taken one Li's site in r²SCAN, so the atom without a site is the host's.", "r²SCAN": 5.0, "HSE06": 5.0, "DD-RSH-CAM": 5.0}, {"member": "Mo", "note": "At a charge of +6, +5, +4, +3, +2 and 0 it has taken one Li's site in r²SCAN, so the atom without a site is the host's.", "r²SCAN": 6.0, "HSE06": 6.0, "DD-RSH-CAM": 6.0}, {"member": "Ru", "note": "At a charge of +6, +5, +4, +3 and +2 it has taken one Li's site in r²SCAN, so the atom without a site is the host's.", "r²SCAN": 4.0, "HSE06": 4.0, "DD-RSH-CAM": 4.0}, {"member": "Pd", "note": "At a charge of +6, +5, +4, +3 and +2 it has taken one Li's site in r²SCAN, so the atom without a site is the host's.", "r²SCAN": 3.0}, {"member": "Ag", "note": "At a charge of +5, +4, +3, +2, +1 and 0 it has taken one Li's site in r²SCAN, so the atom without a site is the host's.", "r²SCAN": 1.0, "DD-RSH-CAM": 1.0}, {"member": "Ta", "note": "It was also given starting structures that our other runs suggested, which other members may have lacked. At a charge of +5 it has taken one Li's site in r²SCAN, so the atom without a site is the host's. At a charge of +3 it has taken one Nb's site in r²SCAN, so the atom without a site is the host's.", "r²SCAN": 5.0, "HSE06": 5.0, "DD-RSH-CAM": 5.0}, {"member": "W", "note": "At a charge of +6, +5, +2 and 0 it has taken one Li's site in r²SCAN, so the atom without a site is the host's.", "r²SCAN": 6.0, "HSE06": 6.0, "DD-RSH-CAM": 6.0}, {"member": "Pt", "note": "At a charge of +6, +5, +4 and +2 it has taken one Li's site in r²SCAN, so the atom without a site is the host's.", "r²SCAN": 4.0, "HSE06": 4.0, "DD-RSH-CAM": 4.0}, {"member": "Au", "note": "At a charge of +5 and +3 it has taken one Li's site in r²SCAN, so the atom without a site is the host's.", "r²SCAN": 1.0}], "agreement": {"all methods": {"on_each_member's_sign": {"agree": 22, "disagree": 0, "too_close_to_tell": 1}, "on_each_pair's_order": {"agree": 209, "disagree": 2, "too_close_to_tell": 42}}, "DD-RSH-CAM against r²SCAN": {"on_each_member's_sign": {"agree": 22, "disagree": 0, "too_close_to_tell": 1}, "on_each_pair's_order": {"agree": 209, "disagree": 2, "too_close_to_tell": 42}, "mean_difference": -0.13, "mean_absolute_difference_as_percent_of_the_mean_size": 4.2, "mean_absolute_difference_in_changes_between_members_as_percent_of_their_mean_size": 12.5}, "HSE06 against r²SCAN": {"on_each_member's_sign": {"agree": 20, "disagree": 0, "too_close_to_tell": 1}, "on_each_pair's_order": {"agree": 172, "disagree": 2, "too_close_to_tell": 36}, "mean_difference": -0.143, "mean_absolute_difference_as_percent_of_the_mean_size": 4.6, "mean_absolute_difference_in_changes_between_members_as_percent_of_their_mean_size": 13.8}}}, {"quantity": "the distance from the guest to its nearest atom at that charge, in Å", "methods_and_checks": ["It is VASP's, in the first supercell, after a search in PBEsol, and wasn't checked against measurement. Each functional relaxes from the last one's structure, and stops once it's predicted to gain under 8 meV more (16 in r²SCAN, after its first step), so distances may be a few hundredths of an Å off its own minimum, or still the last one's."], "members": [{"member": "H", "r²SCAN": 1.0}, {"member": "B", "r²SCAN": 1.37}, {"member": "C", "note": "It was also given starting structures that our other runs suggested, which other members may have lacked. At a charge of −4 it has taken one O's site in r²SCAN, so the atom without a site is the host's.", "r²SCAN": 1.3}, {"member": "F", "note": "At a charge of +7, +6, +4, +3, +2 and +1 it has taken one O's site in r²SCAN, so the atom without a site is the host's.", "r²SCAN": 1.87}, {"member": "Na", "note": "At a charge of +1 and 0 it has taken one Li's site in r²SCAN, so the atom without a site is the host's.", "r²SCAN": 2.13}, {"member": "Mg", "note": "At a charge of +2 and +1 it has taken one Li's site in r²SCAN, so the atom without a site is the host's.", "r²SCAN": 2.01}, {"member": "Al", "note": "At a charge of +3 and +2 it has taken one Li's site in r²SCAN, so the atom without a site is the host's.", "r²SCAN": 1.88}, {"member": "Si", "note": "At a charge of +4 it has taken one Li's site in r²SCAN, so the atom without a site is the host's."}, {"member": "P", "r²SCAN": 1.53}, {"member": "Cl", "note": "At a charge of +5 it has taken one Li's site in r²SCAN, so the atom without a site is the host's."}, {"member": "Ar", "note": "At a charge of +4, +3 and +2 it has taken one O's site in r²SCAN, so the atom without a site is the host's. At a charge of 0 and −1 it has taken one Li's site in r²SCAN, so the atom without a site is the host's. Its charges are probably the host's.", "r²SCAN": 2.4}, {"member": "K", "note": "At a charge of +1 and 0 it has taken one Li's site in r²SCAN, so the atom without a site is the host's.", "r²SCAN": 2.3}, {"member": "Ti", "note": "At a charge of +4 and +3 it has taken one Li's site in r²SCAN, so the atom without a site is the host's.", "r²SCAN": 1.89}, {"member": "Cr", "note": "At a charge of +6, +5, +4 and +3 it has taken one Li's site in r²SCAN, so the atom without a site is the host's.", "r²SCAN": 1.98}, {"member": "Mn", "note": "It has no larger supercell. At a charge of +7, +6, +5, +4, +2, +1 and 0 it has taken one Li's site in r²SCAN, so the atom without a site is the host's.", "r²SCAN": 1.89}, {"member": "Fe", "note": "At a charge of +5, +3, +2 and +1 it has taken one Li's site in r²SCAN, so the atom without a site is the host's.", "r²SCAN": 1.94}, {"member": "Co", "note": "At a charge of +7 and +2 it has taken one Li's site in r²SCAN, so the atom without a site is the host's.", "r²SCAN": 1.9}, {"member": "Ni", "note": "It was also given starting structures that our other runs suggested, which other members may have lacked. At a charge of +3 and +2 it has taken one Li's site in r²SCAN, so the atom without a site is the host's."}, {"member": "Cu", "note": "At a charge of +4, +3, +2, +1 and 0 it has taken one Li's site in r²SCAN, so the atom without a site is the host's.", "r²SCAN": 1.95}, {"member": "Zn", "note": "At a charge of +2 and +1 it has taken one Li's site in r²SCAN, so the atom without a site is the host's.", "r²SCAN": 1.97}, {"member": "As", "note": "It was also given starting structures that our other runs suggested, which other members may have lacked. At a charge of +5 and +3 it has taken one Li's site in r²SCAN, so the atom without a site is the host's.", "r²SCAN": 1.82}, {"member": "Mo", "note": "At a charge of +6, +5, +4, +3, +2 and 0 it has taken one Li's site in r²SCAN, so the atom without a site is the host's.", "r²SCAN": 1.82}, {"member": "Ru", "note": "At a charge of +6, +5, +4, +3 and +2 it has taken one Li's site in r²SCAN, so the atom without a site is the host's.", "r²SCAN": 1.92}, {"member": "Pd", "note": "At a charge of +6, +5, +4, +3 and +2 it has taken one Li's site in r²SCAN, so the atom without a site is the host's.", "r²SCAN": 2.03}, {"member": "Ag", "note": "At a charge of +5, +4, +3, +2, +1 and 0 it has taken one Li's site in r²SCAN, so the atom without a site is the host's.", "r²SCAN": 2.16}, {"member": "Ta", "note": "It was also given starting structures that our other runs suggested, which other members may have lacked. At a charge of +5 it has taken one Li's site in r²SCAN, so the atom without a site is the host's. At a charge of +3 it has taken one Nb's site in r²SCAN, so the atom without a site is the host's.", "r²SCAN": 1.93}, {"member": "W", "note": "At a charge of +6, +5, +2 and 0 it has taken one Li's site in r²SCAN, so the atom without a site is the host's.", "r²SCAN": 1.84}, {"member": "Pt", "note": "At a charge of +6, +5, +4 and +2 it has taken one Li's site in r²SCAN, so the atom without a site is the host's.", "r²SCAN": 2.01}, {"member": "Au", "note": "At a charge of +5 and +3 it has taken one Li's site in r²SCAN, so the atom without a site is the host's.", "r²SCAN": 2.06}]}]}